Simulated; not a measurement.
{"formula": "Ca5Sn2As6", "space_group": "Pbam", "property": "electric field gradients and quadrupole couplings", "method": {"name": "r²SCAN+rVV10", "program": "dft", "known_error": "In our tests on 74 crystals, 83 quadrupole couplings of various elements lay typically 10% from the measured ones, and within 25% four times in five, though small ones can be far off."}, "notes": ["The gradients are for atoms at rest. Vzz is the tensor's principal value of largest size. A coupling is the size of eQVzz/h, for the isotope's tabulated quadrupole moment Q (Stone, IAEA, INDC(NDS)-0833, 2021). A site's number counts its element's sites in the structure's order.", "Spin–orbit coupling is left out, which can move the gradients at and beside Sn. In our tests it moved some heavy elements' by next to nothing, and Bi's in Bi₂Se₃ by over half.", "The remaining notes are on the crystal's structure and ground state.", "A crystal with this formula and space group has been made, but this one began from another, predicted structure, and needn't have the same arrangement of atoms."], "caution": "The crystal's structure or ground state is in some doubt; see the notes after the results.", "values": {"sites": {"Ca1": {"Vzz_1e21_V_per_m2": -1.28, "asymmetry": 0.71, "isotope": "43Ca", "quadrupole_coupling_size_MHz": 1.26, "highest_NQR_line_MHz": 0.256}, "Ca2": {"Vzz_1e21_V_per_m2": 1.62, "asymmetry": 0.25, "isotope": "43Ca", "quadrupole_coupling_size_MHz": 1.6, "highest_NQR_line_MHz": 0.34}, "Ca3": {"Vzz_1e21_V_per_m2": 1.52, "asymmetry": 0.79, "isotope": "43Ca", "quadrupole_coupling_size_MHz": 1.5, "highest_NQR_line_MHz": 0.3}, "Sn": {"Vzz_1e21_V_per_m2": -5.29, "asymmetry": 0.08}, "As1": {"Vzz_1e21_V_per_m2": -21.9, "asymmetry": 0.57, "Vzz_axis": "along a", "isotope": "75As", "quadrupole_coupling_size_MHz": 165, "highest_NQR_line_MHz": 86.6}, "As2": {"Vzz_1e21_V_per_m2": 25.4, "asymmetry": 0.0, "Vzz_axis": "towards a neighbouring Sn", "isotope": "75As", "quadrupole_coupling_size_MHz": 191, "highest_NQR_line_MHz": 95.6}, "As3": {"Vzz_1e21_V_per_m2": 21.5, "asymmetry": 0.09, "Vzz_axis": "towards a neighbouring Sn", "isotope": "75As", "quadrupole_coupling_size_MHz": 162, "highest_NQR_line_MHz": 81.1}}}, "structure": {"cell": {"a": 11.37, "b": 14.124, "c": 4.129}, "sites": [["Ca", "2a", 0, 0, 0], ["Ca", "4g", 0.0722, 0.2482, 0], ["Ca", "4g", 0.1596, 0.5134, 0], ["Sn", "4h", 0.1776, 0.7252, 0.5], ["As", "4g", 0.1826, 0.8416, 0], ["As", "4h", 0.0006, 0.6109, 0.5], ["As", "4h", 0.1522, 0.0979, 0.5]], "relaxed_in": "r²SCAN+rVV10", "starting_structure": "a calculated one from the Alexandria database"}, "ground_state": {"method": "r²SCAN+rVV10", "program": "dft", "energy_above_hull_meV_per_atom": 11, "magnetic_order": "none"}, "notes_on_the_results": {"notes": ["By Löwdin's projections, As1's p orbital along the axis of Vzz holds 1.55 electrons, and the two across it 1.17 each on average; As2's p orbital along the axis of Vzz holds 1.06 electrons, and the two across it 1.48 each on average; As3's p orbital along the axis of Vzz holds 1.13 electrons, and the two across it 1.50 each on average. These counts move charge from anions to cations, so they compare only between sites with like neighbours, and to about 0.03 electron. In our tests such counts followed large changes of a gradient, but not always those of about 10%.", "The remaining notes are on the crystal's structure and ground state.", "The crystal lies 11 meV per atom above another structure of this formula, one from the Materials Project in space group Pbam too but with its atoms arranged differently.", "The ground state's band edges weren't searched for again with spin–orbit coupling, so its gap with that may be too wide.", "In r²SCAN+rVV10, a gap as narrow as this crystal's is often half the real one, or less."]}, "run_times": {"this_property": ["r²SCAN+rVV10 single point with electric field gradients (26 atoms, 56 k-points): 27 s on 16 vCPUs (Intel Xeon).", "r²SCAN+rVV10 single point (26 atoms, 56 k-points): 35 s on 16 vCPUs (Intel Xeon).", "Together these used 17 vCPU-minutes."]}}